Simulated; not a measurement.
{"formula": "Ba3SnO", "space_group": "Pm-3m", "property": "core-level binding energy in X-ray photoemission", "of": {"line": "Ba 3d5/2"}, "method": {"name": "HSE06 without the valence electrons' spin–orbit coupling, with a core electron lifted to the Fermi level on one atom in a supercell of 40 atoms, and the valence electrons relaxed (ΔSCF)", "program": "dft", "known_error": "In our tests without moments, this calculation in HSE06 put 15 measured lines of elements past Ti too low by 0.4 to 2.8 eV, and in our runs it put the 3d lines of Ba and Cs about 5 eV below estimates that add r²SCAN's shift to the metal's measured line, so only differences between one element's crystals should be set against measurements."}, "notes": ["The energies are the calculation's own, with no measured line to set their scale. In the supercell, the DFT code's search for a lower state of the electrons was off. Satellites, vibrations and surfaces are left out."], "caution": "Some of these results are doubtful; see the notes after them.", "values": {"binding_energy_from_the_fermi_level_eV": 776.33, "counted_from": "the Fermi level"}, "structure": {"cell": {"a": 5.436}, "sites": [["Ba", "3c", 0, 0.5, 0.5], ["Sn", "1a", 0, 0, 0], ["O", "1b", 0.5, 0.5, 0.5]], "relaxed_in": "r²SCAN+rVV10", "starting_structure": "a measured one from the Crystallography Open Database"}, "ground_state": {"method": "r²SCAN+rVV10", "program": "dft", "energy_above_hull_meV_per_atom": 0, "magnetic_order": "none"}, "notes_on_the_results": {"notes": ["The crystal has few states at the Fermi level, so the lifted electron may raise that level in the supercell, and the energy with it. In r²SCAN such crystals' lines lay up to 0.8 eV above those with the electron taken out.", "The same calculation in plain r²SCAN gives 779.11 eV. Part of that difference is the core's own, and alike in all of the element's crystals.", "The energies include −0.10 eV, by which a finer search of the k-points moves their zero in the ground state's own functional.", "The remaining notes are on the crystal's structure and ground state.", "The ground state's bands, in r²SCAN+rVV10, touch or overlap only slightly, and that functional can close a real gap."]}, "run_times": {"this_property": ["HSE06 single point (5 atoms, 6×6×6 k-mesh): 33 s on 16 vCPUs (AMD EPYC).", "HSE06 ΔSCF core-level binding energy from a ground state and a spin-polarised core-hole run (40 atoms, 3×3×3 k-mesh): 11 min on 32 vCPUs (AMD EPYC).", "r²SCAN+rVV10 single point (5 atoms, 6×6×6 k-mesh): 7 s on 4 vCPUs (AMD EPYC).", "r²SCAN single point (5 atoms, 6×6×6 k-mesh): 5 s on 4 vCPUs (AMD EPYC).", "r²SCAN ΔSCF core-level binding energy from a ground state and a spin-polarised core-hole run (40 atoms, 3×3×3 k-mesh): 1.8 min on 16 vCPUs (AMD EPYC).", "Together these used 6.7 vCPU-hours."]}}